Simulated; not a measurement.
{"formula": "Tl4GeS4", "space_group": "Cc", "property": "band gap", "method": {"name": "HSE06, without phonons or spin–orbit coupling, but for the values that name the coupling", "program": "dft", "known_error": "In our tests on 56 compounds of Tl, Pb or Bi, HSE06 without spin–orbit coupling missed the measured gap by 0.5 eV on average, and was usually too wide."}, "notes": ["HSE06's band edges were sought on its k-mesh, at points where the ground state's bands lie at or near their edges, and where its own levels pointed to a narrower gap. So a place that symmetry doesn't fix is usually taken from those bands, and is only rough.", "The change that spin–orbit coupling makes to the gap is from HSE06 made self-consistent with it.", "In our tests on 16 gaps under 4 eV, HSE06 with the coupling was 0.2 eV narrower than measured on average, and it can be 1 eV narrower in an ionic crystal.", "Coordinates of k are in the reciprocal axes of the conventional cell."], "structure": {"cell": {"a": 12.585, "b": 11.177, "c": 7.548, "beta": 112.21}, "sites": [["Tl", "4a", 0, 0.007, 0], ["Tl", "4a", 0.0919, 0.2939, 0.9849], ["Tl", "4a", 0.1627, 0.3714, 0.5048], ["Tl", "4a", 0.2978, 0.1136, 0.4102], ["Ge", "4a", 0.3719, 0.2121, 0.9559], ["S", "4a", 0.2009, 0.1444, 0.7662], ["S", "4a", 0.3459, 0.3602, 0.1311], ["S", "4a", 0.4582, 0.2812, 0.7704], ["S", "4a", 0.4701, 0.0606, 0.1367]], "relaxed_in": "r²SCAN+rVV10", "starting_structure": "a measured one from the Crystallography Open Database"}, "values": {"band_gap_eV": 2.31, "gap_type": "indirect", "valence_top_at": "zone-boundary point k = (0.5, 0.5, 0)", "conduction_bottom_at": "near k = (0.38, 0, −0.34)", "least_direct_gap_eV": 2.5, "least_direct_gap_at": "zone-boundary point k = (0.5, 0.5, 0)", "band_gap_with_spin_orbit_eV": 2.11, "least_direct_gap_with_spin_orbit_eV": 2.28}, "measured": ["Measured on Tl4GeS4 (phase not stated): band gap 2.1 eV."], "ground_state": {"method": "r²SCAN+rVV10", "program": "dft", "energy_above_hull_meV_per_atom": 0, "band_gap_eV": 1.93, "band_gap_with_spin_orbit_eV": 1.73, "magnetic_order": "none"}, "run_times": {"this_property": ["HSE06 single point with band energies, 2 runs (18 atoms): 43 s (12 k-points, bands at 3 k-points) and 90 s (3×3×3 k-mesh, bands at 8 k-points) on 16 vCPUs (AMD EPYC).", "HSE06+SOC single point with band energies (18 atoms, 12 k-points, bands at 3 k-points): 5.1 min on 32 vCPUs (Intel Xeon).", "Together these used 3.3 vCPU-hours."]}}